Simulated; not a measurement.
{"formula": "La2Ru5Si4", "space_group": "Fmmm", "property": "relaxed structure and formation energy", "method": {"name": "r²SCAN", "program": "dft", "known_error": "On alloys and other crystals with few anions or none in our tests, it missed measured formation enthalpies by 0.05 eV per atom and volumes by 1.5% on average. Its competing phases and elements may have used any of our builds. Put on one zero, their energies agreed within 0.13 meV per atom in nine of ten, but about one magnetic run in fifty ended in another state."}, "notes": ["A learned potential took the relaxation's first steps, and DFT finished it. No distortion of lower symmetry was looked for, except any that an order of spins or orbitals brings, so the crystal may be unstable against one.", "The hull is built from a list of measured and predicted phases of these elements, in the same method. Most of those were relaxed by a learned potential and then loosely by DFT, which in a few left the potential's cell as it was.", "In our tests the cohesive energies of 22 transition metals missed by 0.4 eV per atom on average, and a compound carries its elements' errors in proportion.", "The states at the Fermi level are averaged over about 0.1 eV.", "A label such as Ru1 counts that element's sites, in the structure's order.", "The formation energy is relative to double hcp La, hcp Ru and diamond Si.", "Our list of phases has no other structure of this formula, so none was compared."], "values": {"formation_energy_eV_per_atom": -0.822, "energy_above_hull_meV_per_atom": 36, "cohesive_energy_eV_per_atom": 6.1, "band_gap_eV": 0.0, "states_at_fermi_level_per_eV_per_atom": 0.18, "unenhanced_sommerfeld_coefficient_mJ_per_K2_per_mol_of_atoms": 0.42, "density_g_per_cm3": 7.69, "volume_Å3_per_atom": 17.58, "magnetic_order": "none", "dimensions_of_bonding": 3, "is_polar": false, "nearest_neighbours_Å": {"Ru–Si": 2.31, "La–La": 3.32}, "neighbours": {"La": "1 La at 3.32 Å, 10 Ru (4 at 3.33, 2 at 3.39 and 4 at 3.40 Å) and 8 Si (4 at 3.37, 2 at 3.43 and 2 at 3.54 Å)", "Ru1": "4 Si at 2.31 Å, 4 Ru at 2.97 Å and 4 La at 3.39 Å", "Ru2": "4 Si at 2.42 Å, 6 Ru (2 at 2.96, 2 at 2.97 and 2 at 3.17 Å) and 4 La at 3.40 Å", "Ru3": "4 Si at 2.32 Å, 4 Ru (2 at 2.96 and 2 at 3.17 Å) and 4 La at 3.33 Å", "Si": "5 Ru (1 at 2.31, 2 at 2.32 and 2 at 2.42 Å), 5 Si at 3.23 to 3.59 Å and 4 La (2 at 3.37, 1 at 3.43 and 1 at 3.54 Å)"}, "lowest_mixture_of_other_formulas": [{"formula": "LaRu2Si2", "space_group": "I4/mmm", "share_of_atoms": 0.909, "formation_energy_eV_per_atom": -0.944, "structure_is_from": "the Materials Project"}, {"formula": "Ru", "share_of_atoms": 0.091}], "energy_above_that_mixture_meV_per_atom": 36}, "structure": {"cell": {"a": 5.921, "b": 10.304, "c": 12.679}, "sites": [["La", "8i", 0, 0, 0.3693], ["Ru", "4a", 0, 0, 0], ["Ru", "8e", 0.25, 0.25, 0], ["Ru", "8f", 0.25, 0.25, 0.25], ["Si", "16m", 0, 0.1566, 0.1307]], "relaxed_in": "r²SCAN", "before_relaxation": {"source": "a calculated one from the Alexandria database", "space_group": "Fmmm", "cell": {"a": 5.932, "b": 10.298, "c": 12.799}, "sites": [["La", "8i", 0, 0, 0.3693], ["Ru", "4a", 0, 0, 0], ["Ru", "8e", 0.25, 0.25, 0], ["Ru", "8f", 0.25, 0.25, 0.25], ["Si", "16m", 0, 0.1544, 0.1319]]}}, "notes_on_the_results": {"notes": ["The relaxed crystal is itself among the listed phases, one from Alexandria.", "No lower state came from starting with parallel spins.", "Its electrons could fill whole bands, but these overlap the next by at least 0.85 eV."]}, "run_times": {"relaxation_and_ground_state": ["The learned potential PET-MAD, first guess at the structure, which DFT may not use (11 atoms): 17 s on 4 vCPUs (AMD EPYC).", "r²SCAN single point, 5 runs (11 atoms): from 11 s (6×6×6 k-mesh, light settings) to 25 s (480 k-points) on 4 vCPUs (AMD EPYC), summing to 95 s.", "r²SCAN relaxation (11 atoms, 245 k-points, 6 steps): 12 s on 16 vCPUs (AMD EPYC).", "r²SCAN single point with band energies (11 atoms, 240 k-points, bands at 223 k-points): 12 s on 16 vCPUs (AMD EPYC).", "Together these used 14 vCPU-minutes."]}}